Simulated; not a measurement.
{"formula": "AgZn4Ga", "space_group": "F-43m", "property": "relaxed structure and formation energy", "method": {"name": "r²SCAN", "program": "dft", "known_error": "On alloys and other crystals with few anions or none in our tests, it missed measured formation enthalpies by 0.05 eV per atom and volumes by 1.5% on average. Its competing phases and elements may have used any of our builds. Put on one zero, their energies agreed within 0.13 meV per atom in nine of ten, but about one magnetic run in fifty ended in another state."}, "notes": ["A learned potential took the relaxation's first steps, and DFT finished it. No distortion of lower symmetry was looked for, except any that an order of spins or orbitals brings, so the crystal may be unstable against one.", "The hull is built from a list of measured and predicted phases of these elements, in the same method. Most of those were relaxed by a learned potential and then loosely by DFT, which in a few left the potential's cell as it was.", "In our tests the cohesive energies of 22 transition metals missed by 0.4 eV per atom on average, and a compound carries its elements' errors in proportion.", "The states at the Fermi level are averaged over about 0.1 eV.", "The formation energy is relative to fcc Ag, hcp Zn and α-Ga.", "Our list of phases has no other structure of this formula, so none was compared."], "structure": {"cell": {"a": 7.197}, "sites": [["Ag", "4a", 0, 0, 0], ["Zn", "16e", 0.6254, 0.6254, 0.6254], ["Ga", "4c", 0.25, 0.25, 0.25]], "relaxed_in": "r²SCAN", "before_relaxation": {"source": "a calculated one from the Alexandria database", "space_group": "F-43m", "cell": {"a": 7.311}, "sites": [["Ag", "4a", 0, 0, 0], ["Zn", "16e", 0.6254, 0.6254, 0.6254], ["Ga", "4c", 0.25, 0.25, 0.25]]}}, "values": {"formation_energy_eV_per_atom": 0.068, "energy_above_hull_meV_per_atom": 97, "cohesive_energy_eV_per_atom": 1.86, "band_gap_eV": 0.0, "states_at_fermi_level_per_eV_per_atom": 0.24, "unenhanced_sommerfeld_coefficient_mJ_per_K2_per_mol_of_atoms": 0.56, "density_g_per_cm3": 7.83, "volume_Å3_per_atom": 15.53, "magnetic_order": "none", "dimensions_of_bonding": 3, "is_polar": false, "nearest_neighbours_Å": {"Zn–Zn": 2.54, "Ag–Zn": 2.98, "Zn–Ga": 2.98}, "neighbours": {"Ag": "12 Zn at 2.98 Å and 4 Ga at 3.12 Å", "Zn": "6 Zn (3 at 2.54 and 3 at 2.55 Å), 3 Ag at 2.98 Å and 3 Ga at 2.98 Å [icosahedron]", "Ga": "12 Zn at 2.98 Å and 4 Ag at 3.12 Å"}, "lowest_mixture_of_other_formulas": [{"formula": "AgZn5", "space_group": "P-62m", "share_of_atoms": 0.667, "formation_energy_eV_per_atom": -0.032, "structure_is_from": "OQMD"}, {"formula": "AgZn2", "space_group": "Fd-3m", "share_of_atoms": 0.167, "formation_energy_eV_per_atom": -0.048, "structure_is_by_analogy": true}, {"formula": "Ga", "share_of_atoms": 0.167}], "energy_above_that_mixture_meV_per_atom": 97}, "notes_on_the_results": {"notes": ["No lower state came from starting with parallel or opposed spins.", "Its electrons could fill whole bands, but these overlap the next by at least 1.32 eV."]}, "run_times": {"relaxation_and_ground_state": ["The learned potential PET-MAD, first guess at the structure, which DFT may not use (6 atoms): 15 s on 4 vCPUs (AMD EPYC).", "r²SCAN single point, 10 runs: from 5 s (6 atoms, 7×7×7 k-mesh, light settings) to 44 s (12 atoms, 256 k-points, spin-polarised, light settings) on 4 vCPUs (Intel Xeon), summing to 2.5 min.", "r²SCAN relaxation (6 atoms, 432 k-points, 5 steps): 14 s on 4 vCPUs (Intel Xeon).", "r²SCAN single point with band energies (6 atoms, 8×8×8 k-mesh, bands at 96 k-points): 14 s on 4 vCPUs (Intel Xeon).", "Together these used 13 vCPU-minutes."]}}